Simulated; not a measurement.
{"material": "Sr₀.₅Pb₀.₅SnO₃/SrZrO₃ on Sr₀.₅Pb₀.₅SnO₃(001)", "family": "junctions of perovskite oxides", "design": {"substrate": "Sr0.5Pb0.5SnO3", "face": "001", "first": "Sr0.5Pb0.5SnO3", "second": "SrZrO3"}, "junction": "Sr₀.₅Pb₀.₅SnO₃/SrZrO₃ on Sr₀.₅Pb₀.₅SnO₃(001)", "structure": "perovskite", "substrate": "Sr₀.₅Pb₀.₅SnO₃", "face": "(001)", "method": {"program": "dft", "version": "0.2.0 for most permittivities and relaxations of superlattices", "settings": "PAW at 520 eV. Each layer is relaxed in r²SCAN as a strained bulk crystal. Its band edges are those of a dielectric-dependent hybrid, which is PBE0 with its share of exact exchange set once to the inverse of the layer's electronic permittivity in r²SCAN. r²SCAN adds the shifts from a finer k-mesh and from spin–orbit coupling. The potentials at the atoms of an r²SCAN superlattice line up the two layers, whose middles are held while the interfaces relax, and the barriers are the mean of its two interfaces'."}, "check_against_measurements": {"summary": "The barrier for holes was compared with five measured junctions (Schafranek et al., 2011; Treske et al., 2015; Baniecki et al., 2017; Kim et al., 2019; Hoffmann et al., 2026), which are too few for a verdict. Two of the five are photoemission values that their authors think 0.3 and 0.4 eV too small, and two more junctions were left out since laboratories disagree. Its mean error was 0.58 eV in a value, more than the measured values' mean size of 0.34 eV, and 0.43 eV in a change between two junctions, which beats predicting no change (0.73 eV) only through one of the five. Two barriers calculated as 1.1 eV were measured as 0.16 and 0.30 eV, and one calculated as −0.54 eV as 0.15 eV. HSE06, which hadn't been chosen beforehand, did better on the same five, with 0.37 eV in a value and 0.16 eV in a change. The barrier for electrons did worse than predicting no change, with a mean error of 1.2 eV on six junctions, whose values were derived from valence offsets and gaps, or from tunnelling fits that their authors call underestimates (Kim et al., 2017 and 2019; Cho et al., 2021). Alloys and the gaps are unchecked.", "properties": {"barrier for holes": {"bar": "missed, with too few cases, an error in a change of 0.43 eV, against a bar of 0.35 and 0.73 for predicting no change, and an error in a value of 0.58 eV, against a bar of 0.17", "least_change_taken_as_resolved": "0.75 eV"}}, "failed": {"barrier for electrons": "an error in a change of 0.83 eV, against a bar of 0.13 and 0.27 for predicting no change"}}, "warnings": "An alloy is one small ordered cell, the interfaces are undoped, and the atoms don't vibrate. Whether a layer could be grown, or would relax its strain, separate or take another structure, is untested. Each bulk layer keeps a centre of inversion, so a ferroelectric is calculated unpolarised. The superlattice's free planes can polarise. In five junctions with a titanate, barring their moves in the plane changed the r²SCAN line-up by up to 0.05 eV. Relaxed in the DFT code's r²SCAN, eleven alloys' lattice constants lay from 0.1% below to 0.8% above the interpolated ones, so an alloy's strains can be out by that much. Two B cations in equal amounts are in rock-salt order, whose gap may be far from a random alloy's. The layers share an AO plane at one interface and a BO₂ plane at the other, and the barriers are the mean of the two. Those planes leave no charge even where the cations' valences differ, so any electron gas is left out.", "definitions": "The barrier for electrons is the second layer's conduction edge less the first's, and that for holes is the first's valence edge less the second's. Of the four methods, the last is the result, and the only one that the check against measurements speaks of. The substrate only sets the lattice in the plane. Strain is positive under tension, against a lattice that in an alloy is interpolated linearly between calculated ones.", "barriers_from_the_first_layer_into_the_second_eV": {"r²SCAN": {"electrons": 1.436, "holes": 0.61}, "HSE06": {"electrons": 1.609, "holes": 0.772}, "dielectric-dependent hybrid": {"electrons": 1.702, "holes": 0.906}, "that hybrid with spin–orbit coupling": {"electrons": 1.707, "holes": 0.909}}, "calculated_alignment": "straddling (type I)", "layers": [{"material": "Sr₀.₅Pb₀.₅SnO₃", "is_an_ordered_model_of_an_alloy": true, "strains_along_the_cell_vectors_in_the_plane_percent": [0.0, 0.0], "principal_strains_in_the_plane_percent": [-0.0, -0.0], "strain_along_the_growth_percent": -0.04, "mean_bonds_A": {"Sn–O": 2.064}, "mean_B_O_B_angles_degrees": {"in the plane": 159.1, "across the plane": 158.7}, "electronic_permittivity_r2scan": 4.73, "share_of_exact_exchange": 0.211, "orbitals_of_the_edges_r2scan": {"valence": {"O 2p": 0.749, "Sn 5p": 0.009, "Pb 6s": 0.234}, "conduction": {"O 2s": 0.147, "O 2p": 0.262, "Sn 5s": 0.53, "Sr 5s": 0.016, "Pb 6s": 0.041}}, "gap_eV": {"r²SCAN": 2.227, "HSE06": 2.91, "dielectric-dependent hybrid": 3.304, "that hybrid with spin–orbit coupling": 3.29}, "structure_before_relaxing_A": {"symbols": ["O", "O", "O", "O", "O", "O", "O", "O", "O", "O", "O", "O", "Sn", "Sn", "Sn", "Sn", "Sr", "Pb", "Sr", "Pb"], "cell": [[5.741, 0.0, 0.0], [0.0, 5.741, 0.0], [0.0, 0.0, 8.119]], "positions": [[1.291725, 1.578775, -0.202975], [4.162225, 1.291725, 0.202975], [1.578775, 4.449275, -0.202975], [4.449275, 4.162225, 0.202975], [0.28705, 0.0, 2.02975], [2.58345, 2.8705, 2.02975], [1.291725, 1.578775, 4.262475], [4.162225, 1.291725, 3.856525], [1.578775, 4.449275, 4.262475], [4.449275, 4.162225, 3.856525], [-0.28705, 0.0, 6.08925], [3.15755, 2.8705, 6.08925], [0.0, 0.0, 0.0], [2.8705, 2.8705, 0.0], [0.0, 0.0, 4.0595], [2.8705, 2.8705, 4.0595], [2.8705, 0.0, 2.02975], [0.0, 2.8705, 2.02975], [2.8705, 0.0, 6.08925], [0.0, 2.8705, 6.08925]]}, "structure_after_relaxing_A": {"symbols": ["O", "O", "O", "O", "O", "O", "O", "O", "O", "O", "O", "O", "Sn", "Sn", "Sn", "Sn", "Sr", "Pb", "Sr", "Pb"], "cell": [[5.741, 0.0, 0.0], [0.0, 5.741, 0.0], [0.0, 0.0, 8.115604]], "positions": [[1.287262, 1.582371, 7.800512], [4.112065, 1.24575, 0.253524], [1.628935, 4.49525, 7.86208], [4.453738, 4.158629, 0.315092], [0.378753, 0.066716, 2.028901], [2.495457, 2.912011, 2.028901], [1.287262, 1.582371, 4.372894], [4.112065, 1.24575, 3.804278], [1.628935, 4.49525, 4.311326], [4.453738, 4.158629, 3.74271], [5.362247, -0.066716, 6.086703], [3.245543, 2.828989, 6.086703], [0.0, 0.0, -0.0], [2.8705, 2.8705, -0.0], [0.0, 0.0, 4.057802], [2.8705, 2.8705, 4.057802], [2.8963, -0.130599, 2.028901], [-0.04305, 2.775096, 2.028901], [2.8447, 0.130599, 6.086703], [0.04305, 2.965904, 6.086703]]}}, {"material": "SrZrO₃", "is_an_ordered_model_of_an_alloy": false, "strains_along_the_cell_vectors_in_the_plane_percent": [-1.22, -1.22], "principal_strains_in_the_plane_percent": [-1.22, -1.22], "strain_along_the_growth_percent": 0.81, "mean_bonds_A": {"Zr–O": 2.092}, "mean_B_O_B_angles_degrees": {"in the plane": 154.4, "across the plane": 157.5}, "electronic_permittivity_r2scan": 4.25, "share_of_exact_exchange": 0.235, "orbitals_of_the_edges_r2scan": {"valence": {"O 2p": 0.977, "Sr 5s": 0.009}, "conduction": {"O 2p": 0.026, "Zr 4d": 0.974}}, "gap_eV": {"r²SCAN": 4.274, "HSE06": 5.292, "dielectric-dependent hybrid": 5.912, "that hybrid with spin–orbit coupling": 5.906}, "structure_before_relaxing_A": {"symbols": ["O", "O", "O", "O", "O", "O", "O", "O", "O", "O", "O", "O", "Zr", "Zr", "Zr", "Zr", "Sr", "Sr", "Sr", "Sr"], "cell": [[5.741, 0.0, 0.0], [0.0, 5.741, 0.0], [0.0, 0.0, 8.280845]], "positions": [[1.291725, 1.578775, -0.207006], [4.162225, 1.291725, 0.207006], [1.578775, 4.449275, -0.207006], [4.449275, 4.162225, 0.207006], [0.287071, 0.0, 2.070211], [2.583429, 2.8705, 2.070211], [1.291725, 1.578775, 4.347429], [4.162225, 1.291725, 3.933416], [1.578775, 4.449275, 4.347429], [4.449275, 4.162225, 3.933416], [-0.287071, 0.0, 6.210634], [3.157571, 2.8705, 6.210634], [0.0, 0.0, 0.0], [2.8705, 2.8705, 0.0], [0.0, 0.0, 4.140422], [2.8705, 2.8705, 4.140422], [2.8705, 0.0, 2.070211], [0.0, 2.8705, 2.070211], [2.8705, 0.0, 6.210634], [0.0, 2.8705, 6.210634]]}, "structure_after_relaxing_A": {"symbols": ["O", "O", "O", "O", "O", "O", "O", "O", "O", "O", "O", "O", "Zr", "Zr", "Zr", "Zr", "Sr", "Sr", "Sr", "Sr"], "cell": [[5.741, 0.0, 0.0], [0.0, 5.741, 0.0], [0.0, 0.0, 8.286272]], "positions": [[1.19227, 1.678714, 7.980064], [4.06277, 1.191786, 0.306208], [1.67823, 4.549214, 7.980064], [4.54873, 4.062286, 0.306208], [0.399537, 0.09796, 2.071568], [2.470963, 2.96846, 2.071568], [1.19227, 1.678714, 4.449344], [4.06277, 1.191786, 3.836928], [1.67823, 4.549214, 4.449344], [4.54873, 4.062286, 3.836928], [5.341463, -0.09796, 6.214704], [3.270037, 2.77254, 6.214704], [0.0, -0.0, -0.0], [2.8705, 2.8705, -0.0], [0.0, 0.0, 4.143136], [2.8705, 2.8705, 4.143136], [2.899751, -0.170154, 2.071568], [-0.029251, 2.700346, 2.071568], [2.841249, 0.170154, 6.214704], [0.029251, 3.040654, 6.214704]]}}], "superlattice": {"thicknesses_A": {"Sr₀.₅Pb₀.₅SnO₃": 22.3, "SrZrO₃": 26.9}, "atoms_held": [1, 3, 6, 8, 11, 14, 17, 20, 23, 26, 29, 31, 34, 36, 39, 42, 45, 48, 51, 53, 56, 59, 63, 66, 70, 73, 76, 79, 82, 85, 89, 92, 95, 98, 102, 105, 108, 111, 115, 118], "structure_before_relaxing_A": {"symbols": ["O", "O", "O", "O", "O", "O", "O", "O", "O", "O", "O", "O", "O", "O", "O", "O", "O", "O", "O", "O", "O", "O", "O", "O", "O", "O", "O", "O", "O", "O", "O", "O", "O", "Sn", "Sn", "Sn", "Sn", "Sn", "Sn", "Sn", "Sn", "Sn", "Sn", "Sn", "Sr", "Sr", "Sr", "Pb", "Pb", "Pb", "Sr", "Sr", "Pb", "Pb", "Pb", "O", "O", "O", "O", "O", "O", "O", "O", "O", "O", "O", "O", "O", "O", "O", "O", "O", "O", "O", "O", "O", "O", "O", "O", "O", "O", "O", "O", "O", "O", "O", "O", "O", "O", "O", "O", "O", "O", "O", "Zr", "Zr", "Zr", "Zr", "Zr", "Zr", "Zr", "Zr", "Zr", "Zr", "Zr", "Zr", "Zr", "Sr", "Sr", "Sr", "Sr", "Sr", "Sr", "Sr", "Sr", "Sr", "Sr", "Sr", "Sr", "Sr"], "cell": [[5.741, 0.0, 0.0], [0.0, 5.741, 0.0], [0.0, 0.0, 49.248295]], "positions": [[1.287262, 1.582371, 48.933203], [1.287262, 1.582371, 7.800512], [1.287262, 1.582371, 15.916116], [4.112065, 1.24575, 8.369128], [4.112065, 1.24575, 16.484732], [1.628935, 4.49525, 48.994771], [1.628935, 4.49525, 7.86208], [1.628935, 4.49525, 15.977684], [4.453738, 4.158629, 8.430696], [4.453738, 4.158629, 16.5463], [0.378753, 0.066716, 2.028901], [0.378753, 0.066716, 10.144505], [0.378753, 0.066716, 18.260109], [2.495457, 2.912011, 2.028901], [2.495457, 2.912011, 10.144505], [2.495457, 2.912011, 18.260109], [1.287262, 1.582371, 4.372894], [1.287262, 1.582371, 12.488498], [1.287262, 1.582371, 20.604102], [4.112065, 1.24575, 3.804278], [4.112065, 1.24575, 11.919882], [4.112065, 1.24575, 20.035486], [1.628935, 4.49525, 4.311326], [1.628935, 4.49525, 12.42693], [1.628935, 4.49525, 20.542534], [4.453738, 4.158629, 3.74271], [4.453738, 4.158629, 11.858314], [4.453738, 4.158629, 19.973918], [5.362247, 5.674284, 6.086703], [5.362247, 5.674284, 14.202307], [3.245543, 2.828989, 6.086703], [3.245543, 2.828989, 14.202307], [3.245543, 2.828989, 22.317911], [0.0, 0.0, -0.0], [0.0, 0.0, 8.115604], [0.0, 0.0, 16.231208], [2.8705, 2.8705, 8.115604], [2.8705, 2.8705, 16.231208], [0.0, 0.0, 4.057802], [0.0, 0.0, 12.173406], [0.0, 0.0, 20.28901], [2.8705, 2.8705, 4.057802], [2.8705, 2.8705, 12.173406], [2.8705, 2.8705, 20.28901], [2.8963, 5.610401, 2.028901], [2.8963, 5.610401, 10.144505], [2.8963, 5.610401, 18.260109], [5.69795, 2.775096, 2.028901], [5.69795, 2.775096, 10.144505], [5.69795, 2.775096, 18.260109], [2.8447, 0.130599, 6.086703], [2.8447, 0.130599, 14.202307], [0.04305, 2.965904, 6.086703], [0.04305, 2.965904, 14.202307], [0.04305, 2.965904, 22.317911], [1.19227, 1.678714, 24.083271], [1.19227, 1.678714, 32.369543], [1.19227, 1.678714, 40.655815], [4.06277, 1.191786, 24.695687], [4.06277, 1.191786, 32.981959], [4.06277, 1.191786, 41.268231], [4.06277, 1.191786, 0.306208], [1.67823, 4.549214, 24.083271], [1.67823, 4.549214, 32.369543], [1.67823, 4.549214, 40.655815], [4.54873, 4.062286, 24.695687], [4.54873, 4.062286, 32.981959], [4.54873, 4.062286, 41.268231], [4.54873, 4.062286, 0.306208], [0.399537, 0.09796, 26.461047], [0.399537, 0.09796, 34.747319], [0.399537, 0.09796, 43.033591], [2.470963, 2.96846, 26.461047], [2.470963, 2.96846, 34.747319], [2.470963, 2.96846, 43.033591], [1.19227, 1.678714, 28.838823], [1.19227, 1.678714, 37.125095], [1.19227, 1.678714, 45.411367], [4.06277, 1.191786, 28.226407], [4.06277, 1.191786, 36.512679], [4.06277, 1.191786, 44.798951], [1.67823, 4.549214, 28.838823], [1.67823, 4.549214, 37.125095], [1.67823, 4.549214, 45.411367], [4.54873, 4.062286, 28.226407], [4.54873, 4.062286, 36.512679], [4.54873, 4.062286, 44.798951], [5.341463, 5.64304, 22.317911], [5.341463, 5.64304, 30.604183], [5.341463, 5.64304, 38.890455], [5.341463, 5.64304, 47.176727], [3.270037, 2.77254, 30.604183], [3.270037, 2.77254, 38.890455], [3.270037, 2.77254, 47.176727], [0.0, 0.0, 24.389479], [0.0, 0.0, 32.675751], [0.0, 0.0, 40.962023], [2.8705, 2.8705, 24.389479], [2.8705, 2.8705, 32.675751], [2.8705, 2.8705, 40.962023], [2.8705, 2.8705, 0.0], [0.0, 0.0, 28.532615], [0.0, 0.0, 36.818887], [0.0, 0.0, 45.105159], [2.8705, 2.8705, 28.532615], [2.8705, 2.8705, 36.818887], [2.8705, 2.8705, 45.105159], [2.899751, 5.570846, 26.461047], [2.899751, 5.570846, 34.747319], [2.899751, 5.570846, 43.033591], [5.711749, 2.700346, 26.461047], [5.711749, 2.700346, 34.747319], [5.711749, 2.700346, 43.033591], [2.841249, 0.170154, 22.317911], [2.841249, 0.170154, 30.604183], [2.841249, 0.170154, 38.890455], [2.841249, 0.170154, 47.176727], [0.029251, 3.040654, 30.604183], [0.029251, 3.040654, 38.890455], [0.029251, 3.040654, 47.176727]]}, "structure_after_relaxing_A": {"symbols": ["O", "O", "O", "O", "O", "O", "O", "O", "O", "O", "O", "O", "O", "O", "O", "O", "O", "O", "O", "O", "O", "O", "O", "O", "O", "O", "O", "O", "O", "O", "O", "O", "O", "Sn", "Sn", "Sn", "Sn", "Sn", "Sn", "Sn", "Sn", "Sn", "Sn", "Sn", "Sr", "Sr", "Sr", "Pb", "Pb", "Pb", "Sr", "Sr", "Pb", "Pb", "Pb", "O", "O", "O", "O", "O", "O", "O", "O", "O", "O", "O", "O", "O", "O", "O", "O", "O", "O", "O", "O", "O", "O", "O", "O", "O", "O", "O", "O", "O", "O", "O", "O", "O", "O", "O", "O", "O", "O", "O", "Zr", "Zr", "Zr", "Zr", "Zr", "Zr", "Zr", "Zr", "Zr", "Zr", "Zr", "Zr", "Zr", "Sr", "Sr", "Sr", "Sr", "Sr", "Sr", "Sr", "Sr", "Sr", "Sr", "Sr", "Sr", "Sr"], "cell": [[5.741, 0.0, 0.0], [0.0, 5.741, 0.0], [0.0, 0.0, 49.248295]], "positions": [[1.249487, 1.584348, 48.89978], [1.287262, 1.582371, 7.800512], [1.288076, 1.58044, 15.916214], [4.112065, 1.24575, 8.369128], [4.112639, 1.245974, 16.483979], [1.603202, 4.489603, 48.94046], [1.628935, 4.49525, 7.86208], [1.627556, 4.493656, 15.972704], [4.453738, 4.158629, 8.430696], [4.45255, 4.158429, 16.543689], [0.389026, 0.045312, 2.022226], [0.378753, 0.066716, 10.144505], [0.381981, 0.051824, 18.258244], [2.530231, 2.919157, 2.045848], [2.495457, 2.912011, 10.144505], [2.492065, 2.915573, 18.257889], [1.285033, 1.586907, 4.374478], [1.287262, 1.582371, 12.488498], [1.280564, 1.58485, 20.606972], [4.117552, 1.245438, 3.797083], [4.112065, 1.24575, 11.919882], [4.110286, 1.245251, 20.01703], [1.638525, 4.504988, 4.321023], [1.628935, 4.49525, 12.42693], [1.630974, 4.497766, 20.548393], [4.467775, 4.152147, 3.737685], [4.453738, 4.158629, 11.858314], [4.449919, 4.158537, 19.96725], [5.36121, 5.672928, 6.085455], [5.362247, 5.674284, 14.202307], [3.248873, 2.826031, 6.087582], [3.245543, 2.828989, 14.202307], [3.213812, 2.805934, 22.313359], [-0.00398, 0.000818, -0.028492], [0.0, 0.0, 8.115604], [0.00029, 0.000237, 16.230466], [2.8705, 2.8705, 8.115604], [2.868995, 2.869712, 16.230094], [0.007541, 0.002245, 4.053584], [0.0, 0.0, 12.173406], [-0.005327, -0.008543, 20.284529], [2.869587, 2.872289, 4.063683], [2.8705, 2.8705, 12.173406], [2.872819, 2.872287, 20.285673], [2.905693, 5.608235, 2.034088], [2.8963, 5.610401, 10.144505], [2.895543, 5.608876, 18.253254], [5.693252, 2.788979, 2.032077], [5.69795, 2.775096, 10.144505], [5.693106, 2.782211, 18.255377], [2.845783, 0.134988, 6.091354], [2.8447, 0.130599, 14.202307], [0.043342, 2.969895, 6.08669], [0.04305, 2.965904, 14.202307], [0.04611, 2.886673, 22.306673], [1.179319, 1.707645, 24.137666], [1.19227, 1.678714, 32.369543], [1.190945, 1.677261, 40.655563], [4.071595, 1.210133, 24.677132], [4.06277, 1.191786, 32.981959], [4.059679, 1.188419, 41.266324], [4.107525, 1.209864, 0.223624], [1.732256, 4.610861, 24.158284], [1.67823, 4.549214, 32.369543], [1.677565, 4.548674, 40.657184], [4.534936, 4.092485, 24.744455], [4.54873, 4.062286, 32.981959], [4.549365, 4.059075, 41.266996], [4.494897, 4.127103, 0.242244], [0.390032, 0.110738, 26.462108], [0.399537, 0.09796, 34.747319], [0.391127, 0.097938, 43.036656], [2.477925, 2.954844, 26.465111], [2.470963, 2.96846, 34.747319], [2.47241, 2.963953, 43.029136], [1.194658, 1.679044, 28.84254], [1.19227, 1.678714, 37.125095], [1.178015, 1.687647, 45.399036], [4.06385, 1.193003, 28.236382], [4.06277, 1.191786, 36.512679], [4.052097, 1.181938, 44.811587], [1.679526, 4.550436, 28.834496], [1.67823, 4.549214, 37.125095], [1.685158, 4.555736, 45.38915], [4.551867, 4.061878, 28.231579], [4.54873, 4.062286, 36.512679], [4.550405, 4.054595, 44.806882], [5.384983, 5.744951, 22.311351], [5.342456, 5.642787, 30.605286], [5.341463, 5.64304, 38.890455], [5.357372, 5.641664, 47.177634], [3.270542, 2.775138, 30.606219], [3.270037, 2.77254, 38.890455], [3.247576, 2.792403, 47.167876], [0.006348, -0.02183, 24.394748], [0.0, 0.0, 32.675751], [-0.002047, -0.000905, 40.962717], [2.875468, 2.88121, 24.407952], [2.8705, 2.8705, 32.675751], [2.870426, 2.869183, 40.959225], [2.859637, 2.857875, -0.030726], [-0.000258, 0.001673, 28.534919], [0.0, 0.0, 36.818887], [-0.00082, -0.004842, 45.108892], [2.873914, 2.873662, 28.537729], [2.8705, 2.8705, 36.818887], [2.86311, 2.864242, 45.095497], [2.899263, 5.58468, 26.456381], [2.899751, 5.570846, 34.747319], [2.895497, 5.568401, 43.035632], [5.71714, 2.693267, 26.468], [5.711749, 2.700346, 34.747319], [5.710884, 2.698556, 43.036087], [2.849459, 0.141764, 22.299751], [2.841372, 0.171104, 30.603639], [2.841249, 0.170154, 38.890455], [2.838994, 0.141014, 47.181606], [0.029723, 3.040938, 30.605019], [0.029251, 3.040654, 38.890455], [0.016673, 3.02398, 47.185186]]}}, "run_times": ["r²SCAN relaxation of a strained layer in the DFT code, 4 runs (20 atoms): 57 to 153 s each on 16 vCPUs (Intel Xeon).", "r²SCAN bands and permittivity of a strained layer in the DFT code, 2 runs (20 atoms): 62 to 144 s each on 16 vCPUs (AMD EPYC, Intel Xeon).", "r²SCAN, HSE06, dielectric-dependent hybrid and spin–orbit levels of a strained layer in the DFT code, 2 runs (20 atoms): 163 to 219 s each on 16 vCPUs (AMD EPYC, Intel Xeon).", "r²SCAN relaxation of the superlattice (120 atoms): 170 s on 16 vCPUs (AMD EPYC)."]}